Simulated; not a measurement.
{"series": "The ions of CoFₙ(OH), in the gas", "what_changes": "the number of F ligands, n", "about": "These values are gathered from the members' own records, and the series may have further members that aren't given here. A pair of members is compared in the methods that have both. The methods disagree on it if two put it in opposite orders, each by more than any stated margin, and it's otherwise too close to tell if one is within that margin. Signs are counted likewise. A percentage is null where the mean size is within the margin. Agreement between methods doesn't show that they're right.", "quantities": [{"quantity": "the vertical ionisation energy, in eV", "methods_and_checks": ["Single points in PySCF, in a triple-zeta basis with diffuse functions (quadruple zeta for CCSD(T)), on ωB97X-D3(BJ) structures, with a shared spin–orbit shift and, unless the value is vertical, zero-point energy. A member may never have been made. The check that follows covers only the members that are marked as within it. On 24 measured vertical ionisation energies of transition metals' compounds (d⁰ and d¹⁰ halides and oxides, metallocenes and two carbonyls), ωB97M-V is off by a mean of 0.22 eV (2.3%), which passes the limit of 5% that was set beforehand, as do its trends."], "members": [{"member": "Co(OH)", "note": "The lowest state of Co(OH)⁺ at the neutral's structure differs from the neutral's by more than one electron's orbital, so a spectrum's first strong band may be another's. In ωB97M-V, Co(OH) is a mixture of spins (⟨S²⟩ is 2.29, against 2.00 for a pure triplet), and no energy is corrected for that.", "ωB97M-V": 8.12, "PBE0-D3(BJ)": 8.0, "r²SCAN-D4": 8.12, "B2GP-PLYP-D3(BJ)": 7.88, "CCSD(T)": 8.02}, {"member": "CoF(OH)", "note": "The lowest state of CoF(OH)⁺ at the neutral's structure differs from the neutral's by more than one electron's orbital, so a spectrum's first strong band may be another's. In B2GP-PLYP-D3(BJ), CoF(OH) slid away from the electronic state that it started in.", "ωB97M-V": 10.55, "PBE0-D3(BJ)": 10.23, "r²SCAN-D4": 9.9, "B2GP-PLYP-D3(BJ)": 10.8, "CCSD(T)": 10.5}, {"member": "CoF2(OH)", "ωB97M-V": 12.01, "PBE0-D3(BJ)": 11.79, "r²SCAN-D4": 11.32, "B2GP-PLYP-D3(BJ)": 12.24, "CCSD(T)": 12.1}], "agreement": {"margin": 0.05, "all methods": {"on_each_member's_sign": {"agree": 3, "disagree": 0}, "on_each_pair's_order": {"agree": 3, "disagree": 0}}, "PBE0-D3(BJ) against ωB97M-V": {"on_each_member's_sign": {"agree": 3, "disagree": 0}, "on_each_pair's_order": {"agree": 3, "disagree": 0}, "mean_difference": -0.22, "mean_absolute_difference_as_percent_of_the_mean_size": 2.2, "mean_absolute_difference_in_changes_between_members_as_percent_of_their_mean_size": 5.1}, "r²SCAN-D4 against ωB97M-V": {"on_each_member's_sign": {"agree": 3, "disagree": 0}, "on_each_pair's_order": {"agree": 3, "disagree": 0}, "mean_difference": -0.447, "mean_absolute_difference_as_percent_of_the_mean_size": 4.4, "mean_absolute_difference_in_changes_between_members_as_percent_of_their_mean_size": 17.7}, "B2GP-PLYP-D3(BJ) against ωB97M-V": {"on_each_member's_sign": {"agree": 3, "disagree": 0}, "on_each_pair's_order": {"agree": 3, "disagree": 0}, "mean_difference": 0.08, "mean_absolute_difference_as_percent_of_the_mean_size": 2.3, "mean_absolute_difference_in_changes_between_members_as_percent_of_their_mean_size": 12.6}, "CCSD(T) against ωB97M-V": {"on_each_member's_sign": {"agree": 3, "disagree": 0}, "on_each_pair's_order": {"agree": 3, "disagree": 0}, "mean_difference": -0.02, "mean_absolute_difference_as_percent_of_the_mean_size": 0.8, "mean_absolute_difference_in_changes_between_members_as_percent_of_their_mean_size": 4.9}}}, {"quantity": "the adiabatic ionisation energy, in eV", "methods_and_checks": ["Single points in PySCF, in a triple-zeta basis with diffuse functions (quadruple zeta for CCSD(T)), on ωB97X-D3(BJ) structures, with a shared spin–orbit shift and, unless the value is vertical, zero-point energy. A member may never have been made. Each ion has the lowest form that any start reached. Other isomers weren't searched for, and may lie lower. The check that follows covers only the members that are marked as within it. On 23 measured adiabatic ionisation energies of transition metals' compounds (small oxides, carbonyls, Cp compounds and three monofluorides), ωB97M-V is off by a mean of 0.22 eV (2.9%), which passes the limit of 5% that was set beforehand, as do its trends."], "members": [{"member": "Co(OH)", "note": "In ωB97M-V, Co(OH) is a mixture of spins (⟨S²⟩ is 2.29, against 2.00 for a pure triplet), and no energy is corrected for that.", "ωB97M-V": 8.04, "PBE0-D3(BJ)": 7.94, "r²SCAN-D4": 8.06, "B2GP-PLYP-D3(BJ)": 7.81, "CCSD(T)": 7.94}, {"member": "CoF(OH)", "note": "In B2GP-PLYP-D3(BJ), CoF(OH) slid away from the electronic state that it started in.", "ωB97M-V": 10.24, "PBE0-D3(BJ)": 9.92, "r²SCAN-D4": 9.61, "B2GP-PLYP-D3(BJ)": 10.16, "CCSD(T)": 10.04}, {"member": "CoF2(OH)", "note": "The quartet of CoF2(OH)⁺ lies too close to its sextet to be sure of its spin.", "ωB97M-V": 11.58, "PBE0-D3(BJ)": 11.46, "r²SCAN-D4": 11.34, "B2GP-PLYP-D3(BJ)": 11.61, "CCSD(T)": 11.7}], "agreement": {"margin": 0.05, "all methods": {"on_each_member's_sign": {"agree": 3, "disagree": 0}, "on_each_pair's_order": {"agree": 3, "disagree": 0}}, "PBE0-D3(BJ) against ωB97M-V": {"on_each_member's_sign": {"agree": 3, "disagree": 0}, "on_each_pair's_order": {"agree": 3, "disagree": 0}, "mean_difference": -0.18, "mean_absolute_difference_as_percent_of_the_mean_size": 1.8, "mean_absolute_difference_in_changes_between_members_as_percent_of_their_mean_size": 6.2}, "r²SCAN-D4 against ωB97M-V": {"on_each_member's_sign": {"agree": 3, "disagree": 0}, "on_each_pair's_order": {"agree": 3, "disagree": 0}, "mean_difference": -0.283, "mean_absolute_difference_as_percent_of_the_mean_size": 3.0, "mean_absolute_difference_in_changes_between_members_as_percent_of_their_mean_size": 18.4}, "B2GP-PLYP-D3(BJ) against ωB97M-V": {"on_each_member's_sign": {"agree": 3, "disagree": 0}, "on_each_pair's_order": {"agree": 3, "disagree": 0}, "mean_difference": -0.0933, "mean_absolute_difference_as_percent_of_the_mean_size": 1.1, "mean_absolute_difference_in_changes_between_members_as_percent_of_their_mean_size": 7.3}, "CCSD(T) against ωB97M-V": {"on_each_member's_sign": {"agree": 3, "disagree": 0}, "on_each_pair's_order": {"agree": 3, "disagree": 0}, "mean_difference": -0.06, "mean_absolute_difference_as_percent_of_the_mean_size": 1.4, "mean_absolute_difference_in_changes_between_members_as_percent_of_their_mean_size": 9.0}}}, {"quantity": "the adiabatic electron affinity, in eV", "methods_and_checks": ["Single points in PySCF, in a triple-zeta basis with diffuse functions (quadruple zeta for CCSD(T)), on ωB97X-D3(BJ) structures, with a shared spin–orbit shift and, unless the value is vertical, zero-point energy. A member may never have been made. Each ion has the lowest form that any start reached. Other isomers weren't searched for, and may lie lower. The check that follows covers only the members that are marked as within it. On 36 measured adiabatic electron affinities of transition metals' compounds (mostly oxides and carbonyls, with only two halides), ωB97M-V is off by a mean of 0.20 eV (9.8%), which passes the limit of 12% that was set beforehand, as do its trends."], "members": [{"member": "Co(OH)", "note": "In ωB97M-V, Co(OH) is a mixture of spins (⟨S²⟩ is 2.29, against 2.00 for a pure triplet), and no energy is corrected for that.", "ωB97M-V": 1.09, "PBE0-D3(BJ)": 1.16, "r²SCAN-D4": 1.2, "B2GP-PLYP-D3(BJ)": 1.26, "CCSD(T)": 1.27}, {"member": "CoF(OH)", "note": "In B2GP-PLYP-D3(BJ), CoF(OH) slid away from the electronic state that it started in. In the reference determinant of CCSD(T), CoF(OH)⁻ is a mixture of spins (⟨S²⟩ is 2.36, against 2.00 for a pure triplet), which makes CCSD(T) and B2GP-PLYP-D3(BJ) less sure.", "ωB97M-V": 1.61, "PBE0-D3(BJ)": 1.58, "r²SCAN-D4": 1.7, "B2GP-PLYP-D3(BJ)": 1.42, "CCSD(T)": 1.67}, {"member": "CoF2(OH)", "ωB97M-V": 3.38, "PBE0-D3(BJ)": 3.12, "r²SCAN-D4": 2.65, "B2GP-PLYP-D3(BJ)": 3.5, "CCSD(T)": 3.27}], "agreement": {"margin": 0.05, "all methods": {"on_each_member's_sign": {"agree": 3, "disagree": 0}, "on_each_pair's_order": {"agree": 3, "disagree": 0}}, "PBE0-D3(BJ) against ωB97M-V": {"on_each_member's_sign": {"agree": 3, "disagree": 0}, "on_each_pair's_order": {"agree": 3, "disagree": 0}, "mean_difference": -0.0733, "mean_absolute_difference_as_percent_of_the_mean_size": 5.9, "mean_absolute_difference_in_changes_between_members_as_percent_of_their_mean_size": 14.4}, "r²SCAN-D4 against ωB97M-V": {"on_each_member's_sign": {"agree": 3, "disagree": 0}, "on_each_pair's_order": {"agree": 3, "disagree": 0}, "mean_difference": -0.177, "mean_absolute_difference_as_percent_of_the_mean_size": 15.3, "mean_absolute_difference_in_changes_between_members_as_percent_of_their_mean_size": 36.7}, "B2GP-PLYP-D3(BJ) against ωB97M-V": {"on_each_member's_sign": {"agree": 3, "disagree": 0}, "on_each_pair's_order": {"agree": 3, "disagree": 0}, "mean_difference": 0.0333, "mean_absolute_difference_as_percent_of_the_mean_size": 7.9, "mean_absolute_difference_in_changes_between_members_as_percent_of_their_mean_size": 15.7}, "CCSD(T) against ωB97M-V": {"on_each_member's_sign": {"agree": 3, "disagree": 0}, "on_each_pair's_order": {"agree": 3, "disagree": 0}, "mean_difference": 0.0433, "mean_absolute_difference_as_percent_of_the_mean_size": 5.8, "mean_absolute_difference_in_changes_between_members_as_percent_of_their_mean_size": 12.7}}}, {"quantity": "the peak of the total cross section for ionisation by electrons, in Å²", "methods_and_checks": ["The binary-encounter-Bethe (BEB) model, on PySCF's Hartree–Fock orbitals with its threshold moved to DFT's ionisation energy, or on G₀W₀'s levels from ωB97X-D3(BJ). Both have core potentials beyond Ne. On 1 measured peak cross section of a transition metal's compound, BEB on Hartree–Fock's levels is off by 0.30 Å² (2.0%), but that is too few to judge."], "members": [{"member": "Co(OH)", "note": "Hartree–Fock's electronic state is only partly like DFT's, so the sum on its levels is rougher than usual. In ωB97M-V, Co(OH) is a mixture of spins (⟨S²⟩ is 2.29, against 2.00 for a pure triplet), and no energy is corrected for that.", "BEB on Hartree–Fock's levels": 5.47, "BEB on G₀W₀'s levels": 6.65}, {"member": "CoF(OH)", "note": "In B2GP-PLYP-D3(BJ), CoF(OH) slid away from the electronic state that it started in.", "BEB on Hartree–Fock's levels": 5.69, "BEB on G₀W₀'s levels": 6.78}, {"member": "CoF2(OH)", "BEB on Hartree–Fock's levels": 6.2, "BEB on G₀W₀'s levels": 7.54}], "agreement": {"BEB on G₀W₀'s levels against BEB on Hartree–Fock's levels": {"on_each_member's_sign": {"agree": 3, "disagree": 0}, "on_each_pair's_order": {"agree": 3, "disagree": 0}, "mean_difference": 1.2, "mean_absolute_difference_as_percent_of_the_mean_size": 20.8, "mean_absolute_difference_in_changes_between_members_as_percent_of_their_mean_size": 34.2}}}, {"quantity": "the mean static electronic polarisability, in Å³", "methods_and_checks": ["ωB97M-V without its VV10 term, in PySCF, with all electrons in x2c-TZVPPall and diffuse functions. The polarisability is the electronic part alone, from the dipole in small static fields. The check that follows covers only the members that are marked as within it. On 16 measured polarisabilities (of hydrides, halides, three metallocenes and OsO4), ωB97M-V is off by a mean of 0.31 Å³ (3.6%), which passes the limit of 6% that was set beforehand, as do its trends."], "members": [{"member": "Co(OH)", "note": "In ωB97M-V, Co(OH) is a mixture of spins (⟨S²⟩ is 2.29, against 2.00 for a pure triplet), and no energy is corrected for that.", "ωB97M-V": 7.51}, {"member": "CoF(OH)", "note": "In B2GP-PLYP-D3(BJ), CoF(OH) slid away from the electronic state that it started in.", "ωB97M-V": 4.56}, {"member": "CoF2(OH)", "ωB97M-V": 5.4}]}]}